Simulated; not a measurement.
{"formula": "YCuOS", "space_group": "P4/nmm", "property": "dielectric response", "method": {"name": "r²SCAN perturbation theory, at 0 K", "program": "dft"}, "notes": ["Our six compounds of Cu had electronic permittivities 15 to 38% too high.", "The indices and the reflectance, at normal incidence, hold well below the gap and above the vibrations, and the polarisability is by Clausius and Mossotti's relation. A single permittivity is a mean over directions, and the single index and the reflectance follow from the mean electronic permittivity. The principal indices are listed lowest first, and the birefringence is their spread.", "Tensors have x along a and y in the plane of a and b, and a Born tensor is that of the atom at its site's listed position, with a row for each direction of the field.", "The listed frequencies are harmonic, at Γ and transverse, with each degenerate set given once. Stability away from Γ wasn't calculated.", "The remaining notes are on the crystal's structure and ground state.", "r²SCAN puts Cu's and Ag's filled d levels too high, so such a compound's gap is typically 0.6 to 1.1 eV too narrow, and can close."], "caution": "Some of these results are doubtful; see the notes after them.", "values": {"static_permittivity": 20.9, "electronic_permittivity": 6.45, "ionic_permittivity": 14.5, "refractive_index": 2.54, "principal_refractive_indices": [2.396, 2.61, 2.61], "birefringence": 0.214, "reflectance_below_the_gap": 0.189, "electronic_polarisability_Å3_per_formula_unit": 9.33, "static_permittivity_tensor": [[24.6, 0, 0], [0, 24.6, 0], [0, 0, 13.6]], "electronic_permittivity_tensor": [[6.81, 0, 0], [0, 6.81, 0], [0, 0, 5.74]], "born_charges_e": [{"site": "Y", "mean": 4.33, "tensor": [[4.34, 0, 0], [0, 4.34, 0], [0, 0, 4.31]]}, {"site": "Cu", "mean": 0.74, "tensor": [[0.9, 0, 0], [0, 0.9, 0], [0, 0, 0.43]]}, {"site": "O", "mean": -2.95, "tensor": [[-2.88, 0, 0], [0, -2.88, 0], [0, 0, -3.09]]}, {"site": "S", "mean": -2.13, "tensor": [[-2.37, 0, 0], [0, -2.37, 0], [0, 0, -1.65]]}], "infrared_active_frequencies_cm-1": [53, 106, 132, 197, 388, 510], "permittivity_that_each_adds": [1.41, 0.24, 8.11, 1.72, 2.34, 0.66], "other_optical_frequencies_cm-1": [81, 95, 156, 220, 248, 299, 366, 552], "highest_polar_longitudinal_frequency_cm-1": 601}, "structure": {"origin_choice": 2, "cell": {"a": 3.809, "c": 8.348}, "sites": [["Y", "2c", 0.25, 0.25, 0.3636], ["Cu", "2a", 0.75, 0.25, 0], ["O", "2b", 0.75, 0.25, 0.5], ["S", "2c", 0.25, 0.25, 0.8262]], "relaxed_in": "r²SCAN", "starting_structure": "a calculated one from the Open Quantum Materials Database"}, "ground_state": {"method": "r²SCAN", "program": "dft", "energy_above_hull_meV_per_atom": 36, "magnetic_order": "none"}, "notes_on_the_results": {"notes": ["The k-mesh may be coarse for the vibrations. It wasn't refined further, since a small error in their forces would change the static permittivity by under 4%.", "Of the 14.5 that the ions add to the mean permittivity, 8.11 comes from the vibration at 132 cm⁻¹ (kinetic energy 82% S and 13% Cu), 2.34 from that at 388 cm⁻¹ (87% O and 13% Y) and 1.72 from that at 197 cm⁻¹ (79% S and 10% Cu). The lowest vibration that adds 0.1 or more is at 53 cm⁻¹ (56% Cu and 37% Y), and adds 1.41. The polar vibrations' mean frequency, weighted by what each adds and taken over inverse squares, is 118 cm⁻¹.", "The lowest optical vibration's kinetic energy is 56% Cu and 37% Y, and the highest one's 99% O.", "The structure's symmetry forbids piezoelectricity."], "on_the_method": {"known_error": "In our tests against measurements, in r²SCAN, electronic permittivities over 5, in transition metals' compounds, were typically 16% too high (12 crystals), and static ones from 20 to 40 were 16% off (20, mostly measured at room temperature)."}}, "run_times": {"this_property": ["r²SCAN DFPT Γ-point phonons, permittivity and Born charges with their ground state (8 atoms, 128 k-points, further k-points of its own for the field's response): 25 s on 16 vCPUs (Intel Xeon)."]}}